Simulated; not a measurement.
{"formula": "LaVO3", "space_group": "Imma", "property": "band gap and magnetic moments under pressure", "method": {"name": "r²SCAN+U (U = 1 eV on V), from cells of slightly less and more volume with the shape and atoms relaxed, at 0 K", "program": "dft", "known_error": "In our tests of r²SCAN on nine mostly stiff crystals without moments, the gap's dE/d ln V was on average 1.0 eV from the measured one and its dE/dP 7 meV per GPa, though a soft crystal's error per GPa can be many times that, and those tests say nothing of a magnet's slopes."}, "notes": ["The remaining notes are on the crystal's structure and ground state.", "In our tests on oxides, the gap in r²SCAN with a U missed measured ones by 0.5 eV on average, and was about as often too wide as too narrow.", "r²SCAN+U can choose the wrong magnetic order, or give one to a crystal that really has none.", "With a U, an order of the d orbitals can distort a crystal far more than it really does."], "caution": "Some of these results are doubtful; see the notes after them.", "structure": {"cell": {"a": 5.458, "b": 7.947, "c": 5.582}, "sites": [["La", "4e", 0, 0.25, 0.4954], ["V", "4a", 0, 0, 0], ["O", "4e", 0, 0.25, 0.9188], ["O", "8g", 0.25, 0.0452, 0.25]], "relaxed_in": "r²SCAN+U (U = 1 eV on V)", "starting_structure": "a calculated one from the Open Quantum Materials Database"}, "values": {"gap_slope_with_pressure_meV_per_GPa": -8.6, "gap_slope_with_log_volume_eV": 1.55, "least_direct_gap_slope_with_log_volume_eV": 0.69, "log_moment_slope_with_log_volume": 0.28, "hydrostatic_bulk_modulus_GPa": 180}, "ground_state": {"method": "r²SCAN+U", "program": "dft", "energy_above_hull_meV_per_atom": 0, "band_gap_eV": 1.17, "magnetic_order": "antiferromagnetic"}, "notes_on_the_results": {"notes": ["With 2% less and more volume (steps of 0.02 in ln V), and the shape and atoms relaxed, in the same magnetic order, the pressure changes by +3.77 and −3.44 GPa, which is a bulk modulus of 180 GPa. Each 1% of volume changes a by 0.34%, b by 0.45% and c by 0.21%.", "The r²SCAN+U gap changes by −31 meV when squeezed and by +30 meV when stretched, so dE/d ln V is 1.55 eV and dE/dP is −8.6 meV per GPa.", "The least direct gap changes by −14 meV when squeezed and by +14 meV when stretched, so its dE/d ln V is 0.69 eV and its dE/dP is −3.8 meV per GPa.", "The integral of the spin density's size, which is 0.40 μB per atom, changes by −0.57% when squeezed and by +0.56% when stretched, so d ln m/d ln V is 0.28.", "Its elastic constants didn't settle whether the structure is mechanically stable, and these results are for it with its symmetry kept.", "A slope of under 1 eV in the volume is within the method's error, so even its sign is unsure.", "The remaining notes are on the crystal's structure and ground state.", "The crystal's relaxation began in space group R-3c with 10 atoms in the primitive cell, and didn't keep that symmetry.", "The lowest calculated mixture of competing phases rests on the fitted energy of V, with which that metal's compounds are usually off by 0.1 eV for each of its atoms, and seldom by over 0.3. Alloys and other metal-rich compounds of V are left out in r²SCAN+U, and one of them might lower the mixture."]}, "run_times": {"this_property": ["r²SCAN+U relaxation in a fixed cell, 6 runs (20 atoms, 150 k-points, spin-polarised): from 17 s (1 step) to 30 s (5 steps) on 16 vCPUs (AMD EPYC), summing to 2.5 min.", "r²SCAN+U single point with band energies, 3 runs (20 atoms, 150 k-points, spin-polarised): from 16 s to 21 s (both of those: bands at 45 k-points) on 16 vCPUs (AMD EPYC), summing to 57 s.", "Together these used 55 vCPU-minutes."]}}